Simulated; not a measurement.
{"material": "HfO2 with Al on 3.12% of the cation sites and Nb on 3.12% of the cation sites, stress-free", "series": ["HfO2 with 1 X on cation sites and 1 Nb on cation sites, in a cell of 32 formula units, stress-free: the element X changes", "HfO2 with 1 Al on cation sites and 1 X on cation sites, in a cell of 32 formula units, stress-free: the element X changes", "HfO2 with n Al on cation sites and n Nb on cation sites, in a cell of 32 formula units, stress-free: the number n changes"], "method": "Plane-wave PAW DFT in our DFT code, with static nuclei, in a neutral periodic cell of 32 formula units, Hf30AlNbO64. Structures were searched with the learned potential PET-MAD, which also proposed the steps, and relaxed on r²SCAN+rVV10's forces at the k-point (¼, ¼, ¼). Values in r²SCAN, PBEsol and LDA are each relaxed again in that functional, on its own lattice, and HSE06's are single points on the r²SCAN+rVV10 structures. Energies, gaps and charges are taken on four k-points that include Γ, after a search for lower electronic states, which also tries spin in the main method, and in the others if the gap is narrow. A gap is between the last filled and the first empty level there, a defect's included. The smooth cutoff is centred at 570 eV, or 510 eV in HSE06. The cell's edges are free and its angles held, but for the monoclinic phase's own. The polar phase's long axis is a, its polar and spacer layers alternate along b, and its polar axis is c. Space groups are those of the pure oxides. Each phase was tested for a plateau by relaxing its atoms further, towards 0.001 eV/Å, and then its cell if they moved, and any fall of over 0.5 meV per formula unit was kept. The cations are in one fixed quasi-random arrangement. Coordinations are Hoppe's effective ones, with their weighted bond lengths. The search for the tetragonal phase leans against forms in which Hf and Zr lose their eighth bond, and of two searches for a sevenfold phase, one that keeps it whole is preferred to one that half collapses. Two cells' levels are lined up by the mean electrostatic potential at their O atoms. There is no vibrational, surface or interface energy.", "known_errors": ["The checks against measurements give mean differences, for r²SCAN+rVV10 unless another method is named. Our marks were set beforehand. A value's is in brackets, and changes between compositions or stresses have to be within 50% of their size, with 80% going the right way.", "The polar phase's lattice constants, against measured ones of HfO2 with Ce, Y or Zr and of ZrO2: 0.6% off on 16 values (mark 1%). This met our marks.", "The HSE06 gap, against a film of Hf0.5Zr0.5O2: 6% too high on 1 value (mark 10%). This met our marks.", "The tetragonal phase's energy over the monoclinic's at 0 K, against the heats of that change in hot HfO2 and ZrO2: 28% too high on 2 values (mark 30%); the change is 98% off. This missed our marks.", "Whether the dopants with which one lab found a high remanent polarisation (Y, La, Sr, Ba, Nd, Sm and Er) favour polar over monoclinic HfO2, at 6.25%, more than those with a low one (Al, Ga, In, Mg, Co and Ni): 42 of 42 pairs go the right way. This met our marks. The order within either group wasn't tested.", "Which way HfO2's phases move with more Y, Sr, Ba, Mg or Ce, against experiment: 5 of 6 go the right way. This met our marks. The wrong one is Mg's.", "Other dopants weren't checked, nor the effects of vacancies or strain.", "VASP's r²SCAN+rVV10 differs by 6% on 23 energies (of 36 meV per formula unit on average).", "In undoped crystals, on 33 energies (of 47 meV per formula unit on average), the differences from the RPA are 6% for r²SCAN+rVV10, 33% for r²SCAN, 13% for PBEsol, 35% for LDA and 50% for HSE06.", "A doped cell's stress-free phases are searched twice, the second time harder. So a lower form may remain.", "Another quasi-random arrangement of the dopants changed 84 energies between phases by 24% on average, and 28 meV per formula unit at most."], "doubts": ["Some of these results are doubtful; see the notes after them."], "energy_over_the_polar_phase_meV_per_formula_unit": {"monoclinic (P2₁/c)": {"r²SCAN+rVV10": -47.7, "r²SCAN": -64.4, "PBEsol": -63.5, "LDA": -53.1, "HSE06": -72.4, "methods_agree_on_the_sign": "yes"}, "antipolar orthorhombic (Pbca)": {"r²SCAN+rVV10": -14.6, "r²SCAN": -9.5, "PBEsol": -12.3, "LDA": -15.3, "HSE06": -6.5, "methods_agree_on_the_sign": "yes"}, "tetragonal (P4₂/nmc)": {"r²SCAN+rVV10": 53.6, "r²SCAN": 48.6, "PBEsol": 49.5, "LDA": 48.4, "HSE06": 46.3, "methods_agree_on_the_sign": "yes"}, "non-polar orthorhombic (Pbcn)": {"r²SCAN+rVV10": 41.9, "r²SCAN": -0.4, "PBEsol": 41.1, "LDA": 97.7, "HSE06": -23.8, "methods_agree_on_the_sign": "no"}}, "lowest_of_these": {"r²SCAN+rVV10": "monoclinic", "r²SCAN": "monoclinic", "PBEsol": "monoclinic", "LDA": "monoclinic", "HSE06": "monoclinic"}, "r²SCAN+rVV10_over_the_polar_phase_in_two_other_quasi_random_arrangements_searched_once_meV_per_formula_unit": [{"monoclinic": -48.3, "antipolar": -17.1, "tetragonal": 56.2, "Pbcn": 42.5}, {"monoclinic": -46.5, "antipolar": -11.6, "tetragonal": 52.0, "Pbcn": 43.0}], "changes": {"from": "HfO2, stress-free", "the monoclinic (P2₁/c) phase's energy over the polar phase's, in meV per formula unit": {"r²SCAN+rVV10": -3.5, "r²SCAN": -2.7, "PBEsol": -2.7, "LDA": -3.5, "HSE06": -3.1, "methods_agree_on_the_sign": "yes"}, "the antipolar orthorhombic (Pbca) phase's energy over the polar phase's, in meV per formula unit": {"r²SCAN+rVV10": 5.2, "r²SCAN": 6.5, "PBEsol": 4.4, "LDA": 3.3, "HSE06": 6.9, "methods_agree_on_the_sign": "yes"}, "the tetragonal (P4₂/nmc) phase's energy over the polar phase's, in meV per formula unit": {"r²SCAN+rVV10": -27.7, "r²SCAN": -34.1, "PBEsol": -25.8, "LDA": -19.9, "HSE06": -30.9, "methods_agree_on_the_sign": "yes"}, "the non-polar orthorhombic (Pbcn) phase's energy over the polar phase's, in meV per formula unit": {"r²SCAN+rVV10": -24.0, "r²SCAN": -20.8, "PBEsol": -21.5, "LDA": -25.3, "HSE06": -19.7, "methods_agree_on_the_sign": "yes"}, "the polar phase's gap, in eV": {"r²SCAN+rVV10": -1.53, "r²SCAN": -1.53, "PBEsol": -1.33, "LDA": -1.31, "HSE06": -1.58, "methods_agree_on_the_sign": "yes"}, "the polar phase's last filled and first empty levels, in eV": {"HSE06": [0.1, -1.48]}}, "phases": {"polar orthorhombic (Pca2₁)": {"search": "PET-MAD relaxed 51 starts, of which 51 kept this phase, and r²SCAN+rVV10 refined 2.", "r²SCAN+rVV10": {"a_b_c_A": [5.23, 5.0, 5.033], "volume_per_cation_site_A3": 32.9, "by_element": {"Al": {"coordination": 5.5, "bond_A": 1.967, "bader_charge_e": 2.6}, "Hf": {"coordination": 6.7, "bond_A": 2.128, "bader_charge_e": 2.73}, "Nb": {"coordination": 6.5, "bond_A": 2.042, "bader_charge_e": 2.88}, "O": {"coordination": 3.4, "bond_A": 2.118, "bader_charge_e": -1.37}}, "mean_anion_shifts_from_fluorite_A": {"tetragonal_along_a": 0.361, "polar_along_c": 0.274, "antipolar_along_c": 0.285}, "rms_shift_from_the_pure_phase_A": 0.07}, "r²SCAN": {"a_b_c_A": [5.249, 5.013, 5.048]}, "PBEsol": {"a_b_c_A": [5.227, 5.001, 5.031]}, "LDA": {"a_b_c_A": [5.179, 4.961, 4.986]}, "gap_eV": {"r²SCAN+rVV10": 3.45, "r²SCAN": 3.45, "PBEsol": 3.05, "LDA": 3.06, "HSE06": 4.56}}, "monoclinic (P2₁/c)": {"search": "PET-MAD relaxed 51 starts, of which 51 kept this phase, and r²SCAN+rVV10 refined 2.", "r²SCAN+rVV10": {"a_b_c_A": [5.264, 5.078, 5.155], "angles_deg": [90.0, 90.0, 99.1], "volume_per_cation_site_A3": 34.02, "by_element": {"Al": {"coordination": 5.6, "bond_A": 1.962, "bader_charge_e": 2.6}, "Hf": {"coordination": 6.7, "bond_A": 2.123, "bader_charge_e": 2.72}, "Nb": {"coordination": 6.4, "bond_A": 2.036, "bader_charge_e": 2.88}, "O": {"coordination": 3.4, "bond_A": 2.116, "bader_charge_e": -1.36}}}, "r²SCAN": {"a_b_c_A": [5.296, 5.1, 5.154], "angles_deg": [90.0, 90.0, 99.2]}, "PBEsol": {"a_b_c_A": [5.269, 5.083, 5.151], "angles_deg": [90.0, 90.0, 99.4]}, "LDA": {"a_b_c_A": [5.213, 5.035, 5.118], "angles_deg": [90.0, 90.0, 99.4]}, "gap_eV": {"r²SCAN+rVV10": 3.43, "r²SCAN": 3.41, "PBEsol": 3.02, "LDA": 3.05, "HSE06": 4.52}, "last_filled_and_first_empty_levels'_shifts_from_the_polar_phase_eV": {"HSE06": [0.02, -0.02]}}, "antipolar orthorhombic (Pbca)": {"search": "PET-MAD relaxed 51 starts, of which 51 kept this phase, and r²SCAN+rVV10 refined 2.", "r²SCAN+rVV10": {"a_b_c_A": [5.201, 4.979, 5.036], "volume_per_cation_site_A3": 32.6, "by_element": {"Al": {"coordination": 5.5, "bond_A": 1.979, "bader_charge_e": 2.6}, "Hf": {"coordination": 6.8, "bond_A": 2.132, "bader_charge_e": 2.73}, "Nb": {"coordination": 6.6, "bond_A": 2.046, "bader_charge_e": 2.88}, "O": {"coordination": 3.4, "bond_A": 2.122, "bader_charge_e": -1.37}}}, "r²SCAN": {"a_b_c_A": [5.211, 4.994, 5.051]}, "PBEsol": {"a_b_c_A": [5.2, 4.979, 5.034]}, "LDA": {"a_b_c_A": [5.159, 4.937, 4.989]}, "gap_eV": {"r²SCAN+rVV10": 3.56, "r²SCAN": 3.55, "PBEsol": 3.16, "LDA": 3.18, "HSE06": 4.67}, "last_filled_and_first_empty_levels'_shifts_from_the_polar_phase_eV": {"HSE06": [-0.08, 0.03]}}, "tetragonal (P4₂/nmc)": {"search": "PET-MAD relaxed 75 starts, of which 75 kept this phase, and r²SCAN+rVV10 refined 8.", "r²SCAN+rVV10": {"a_b_c_A": [5.196, 5.04, 5.05], "volume_per_cation_site_A3": 33.06, "by_element": {"Al": {"coordination": 4.0, "bond_A": 1.817, "bader_charge_e": 2.59}, "Hf": {"coordination": 6.4, "bond_A": 2.124, "bader_charge_e": 2.74}, "Nb": {"coordination": 4.9, "bond_A": 1.956, "bader_charge_e": 2.86}, "O": {"coordination": 3.1, "bond_A": 2.105, "bader_charge_e": -1.37}}, "rms_shift_from_the_pure_phase_A": 0.21, "share_of_Hf_and_Zr_with_eight_bonds_of_those_that_vacancies_allow": 0.7}, "r²SCAN": {"a_b_c_A": [5.244, 5.057, 5.085]}, "PBEsol": {"a_b_c_A": [5.208, 5.044, 5.074]}, "LDA": {"a_b_c_A": [5.105, 4.994, 4.997]}, "gap_eV": {"r²SCAN+rVV10": 3.81, "r²SCAN": 3.76, "PBEsol": 3.26, "LDA": 3.33, "HSE06": 4.93}, "last_filled_and_first_empty_levels'_shifts_from_the_polar_phase_eV": {"HSE06": [-0.18, 0.19]}}, "non-polar orthorhombic (Pbcn)": {"search": "PET-MAD relaxed 51 starts, of which 51 kept this phase, and r²SCAN+rVV10 refined 2.", "r²SCAN+rVV10": {"a_b_c_A": [5.693, 4.883, 5.182], "volume_per_cation_site_A3": 36.01, "by_element": {"Al": {"coordination": 5.9, "bond_A": 1.957, "bader_charge_e": 2.6}, "Hf": {"coordination": 5.8, "bond_A": 2.079, "bader_charge_e": 2.74}, "Nb": {"coordination": 5.7, "bond_A": 1.983, "bader_charge_e": 2.91}, "O": {"coordination": 2.9, "bond_A": 2.071, "bader_charge_e": -1.37}}}, "r²SCAN": {"a_b_c_A": [5.72, 4.886, 5.199]}, "PBEsol": {"a_b_c_A": [5.695, 4.887, 5.178]}, "LDA": {"a_b_c_A": [5.621, 4.866, 5.125]}, "gap_eV": {"r²SCAN+rVV10": 3.98, "r²SCAN": 3.96, "PBEsol": 3.58, "LDA": 3.62, "HSE06": 5.08}, "last_filled_and_first_empty_levels'_shifts_from_the_polar_phase_eV": {"HSE06": [-0.3, 0.22]}}}, "r²SCAN+rVV10_structure_of_the_polar_phase": {"cell_A": [[10.46, 0.0, 0.0], [0.0, 10.001, 0.0], [0.0, 0.0, 10.065]], "fractional_positions": {"Al": "0.0289 0.9956 0.0163", "Hf": "0.0170 0.0103 0.4975; 0.9844 0.2353 0.2423; 0.9820 0.2377 0.7519; 0.0154 0.5095 0.9998; 0.0133 0.5076 0.5022; 0.9840 0.7426 0.2523; 0.9827 0.7488 0.7555; 0.2346 0.0084 0.2489; 0.2274 0.0081 0.7542; 0.2597 0.2381 0.9964; 0.2665 0.2401 0.4999; 0.2320 0.5095 0.7498; 0.2662 0.7438 0.9994; 0.2643 0.7415 0.5014; 0.5135 0.0102 0.0000; 0.5160 0.0087 0.4990; 0.4874 0.2415 0.2511; 0.4816 0.2425 0.7491; 0.5168 0.5092 0.9973; 0.5171 0.5075 0.5007; 0.4847 0.7410 0.2490; 0.4831 0.7416 0.7489; 0.7361 0.0089 0.2455; 0.7313 0.0115 0.7485; 0.7663 0.2399 0.9969; 0.7689 0.2421 0.4971; 0.7347 0.5087 0.2484; 0.7354 0.5106 0.7502; 0.7692 0.7492 0.0004; 0.7660 0.7427 0.5008", "Nb": "0.2333 0.5074 0.2495", "O": "0.1344 0.1417 0.1250; 0.1187 0.1466 0.3742; 0.1327 0.1461 0.6261; 0.1062 0.1375 0.8807; 0.0705 0.4120 0.1833; 0.1872 0.4135 0.4242; 0.0666 0.4096 0.6789; 0.1816 0.4095 0.9291; 0.1400 0.6395 0.1304; 0.1162 0.6423 0.3750; 0.1324 0.6460 0.6265; 0.1158 0.6470 0.8786; 0.0673 0.9082 0.1787; 0.1842 0.9101 0.4285; 0.0650 0.9113 0.6764; 0.1793 0.9121 0.9373; 0.3831 0.1121 0.1252; 0.3679 0.1043 0.3743; 0.3815 0.1052 0.6245; 0.3611 0.1062 0.8747; 0.3115 0.3482 0.1862; 0.4350 0.3378 0.4318; 0.3151 0.3414 0.6790; 0.4300 0.3403 0.9323; 0.3813 0.6012 0.1269; 0.3611 0.6018 0.3711; 0.3829 0.6055 0.6228; 0.3662 0.6057 0.8747; 0.3184 0.8401 0.1795; 0.4340 0.8363 0.4318; 0.3125 0.8388 0.6837; 0.4321 0.8404 0.9304; 0.6350 0.1451 0.1239; 0.6184 0.1452 0.3727; 0.6321 0.1477 0.6229; 0.6080 0.1450 0.8749; 0.5661 0.4104 0.1793; 0.6835 0.4101 0.4283; 0.5658 0.4124 0.6815; 0.6830 0.4110 0.9287; 0.6338 0.6459 0.1236; 0.6151 0.6440 0.3743; 0.6335 0.6451 0.6241; 0.6166 0.6477 0.8741; 0.5652 0.9117 0.1811; 0.6848 0.9122 0.4300; 0.5628 0.9112 0.6791; 0.6811 0.9139 0.9314; 0.8923 0.0972 0.1096; 0.8694 0.1048 0.3671; 0.8828 0.1047 0.6183; 0.8508 0.1219 0.8606; 0.8190 0.3373 0.1797; 0.9364 0.3386 0.4267; 0.8176 0.3444 0.6737; 0.9325 0.3453 0.9291; 0.8863 0.6056 0.1267; 0.8649 0.6047 0.3768; 0.8846 0.6089 0.6273; 0.8666 0.6117 0.8774; 0.8145 0.8361 0.1854; 0.9347 0.8394 0.4313; 0.8142 0.8406 0.6825; 0.9354 0.8557 0.9355"}}, "notes_on_the_results": {"doubts": ["Of the Hf and Zr that could have eight bonds in the tetragonal cell, fewer keep them in r²SCAN (30%) and PBEsol (30%) than in r²SCAN+rVV10 (70%). So that cell has distorted there, and part of the difference between the functionals is one of structure."]}, "run_times": ["one phase's search with PET-MAD, and its r²SCAN+rVV10 relaxations in our DFT code, 20 runs (96 atoms): 154 to 1,546 s each on 8 vCPUs (AMD EPYC, Intel Xeon).", "tighter r²SCAN+rVV10 relaxations of the phases in our DFT code, 15 runs (96 atoms): 78 to 354 s each on 8 vCPUs (AMD EPYC, Intel Xeon).", "r²SCAN+rVV10 single points in our DFT code, with a search for lower electronic states and Bader charges (96 atoms): 1,147 s on 16 vCPUs (AMD EPYC).", "the phases, bands and saddle relaxed again in r²SCAN, in our DFT code, with steps from PET-MAD (96 atoms): 2,843 s on 8 vCPUs (AMD EPYC).", "tighter r²SCAN relaxations of the phases in our DFT code (96 atoms): 909 s on 8 vCPUs (Intel Xeon).", "r²SCAN single points in our DFT code, with a search for lower electronic states (96 atoms): 640 s on 16 vCPUs (AMD EPYC).", "the phases, bands and saddle relaxed again in PBEsol, in our DFT code, with steps from PET-MAD (96 atoms): 2,060 s on 8 vCPUs (AMD EPYC).", "tighter PBEsol relaxations of the phases in our DFT code (96 atoms): 205 s on 8 vCPUs (AMD EPYC).", "PBEsol single points in our DFT code, with a search for lower electronic states (96 atoms): 163 s on 16 vCPUs (AMD EPYC).", "the phases, bands and saddle relaxed again in LDA, in our DFT code, with steps from PET-MAD (96 atoms): 2,462 s on 8 vCPUs (AMD EPYC).", "tighter LDA relaxations of the phases in our DFT code (96 atoms): 322 s on 8 vCPUs (AMD EPYC).", "LDA single points in our DFT code, with a search for lower electronic states (96 atoms): 158 s on 16 vCPUs (AMD EPYC).", "HSE06 single points in our DFT code, with a search for lower electronic states (96 atoms): 92 s on one H200.", "r²SCAN+rVV10 single points in our DFT code, with a search for lower electronic states, 2 runs (96 atoms): 219 to 230 s each on 16 vCPUs (AMD EPYC, Intel Xeon).", "HSE06 single points in our DFT code, with a search for lower electronic states (96 atoms): 83 s on one H100."]}